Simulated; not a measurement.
{"formula": "Mg3BiSb", "space_group": "P3m1", "property": "surface energy and band edges", "of": {"face": "(0 0 0 1)", "terminations": ["half a plane of Mg, with Sb at 1.62 Å beneath it as cut", "half a plane of Mg, with Bi at 1.67 Å beneath it as cut"]}, "method": {"name": "r²SCAN+rVV10 on a slab, with HSE06 for the band edges that are marked so", "program": "dft", "known_error": "In our tests on ten faces, ionisation energies were on average 0.4 eV off in HSE06 and 0.8 in r²SCAN, and up to 1.1 and 1.7 too low (MgO), and seven faces' affinities 0.3 and 0.4 eV off on average, and up to 0.9 and 1.2; the surface energy is untested."}, "notes": ["The cut leaves half of one plane on each side, and a face that ends in a whole plane can have very different values.", "The cut breaks 8.2 Mg–Bi (3.13 Å) and 8.2 Mg–Sb (3.11 Å) bonds per nm², for the two new faces together.", "The slab's two sides differ, so its energy and stress are their means, and any pair of numbers is in the order of the terminations.", "The slab is bare and stoichiometric. A learned potential (PET-OMat) chose its cut and starting positions, from which r²SCAN+rVV10 relaxed it, with its middle held. A reconstruction may have been missed.", "The remaining notes are on the crystal's structure and ground state.", "The ground state's two gaps alone don't show whether spin–orbit coupling has inverted the bands.", "Without spin–orbit coupling, the gap in r²SCAN+rVV10 of a compound of Pb, Bi or Po can be far wider than the real one, as it is in PbTe and Bi₂Te₃.", "With spin–orbit coupling a gap in r²SCAN+rVV10 is usually too narrow, unless the bands are inverted, so it needn't be nearer the real one than the gap without."], "caution": "Some of these results are doubtful; see the notes after them.", "structure": {"cell": {"a": 4.599, "c": 7.295}, "sites": [["Mg", "1a", 0, 0, 0], ["Mg", "1b", "1/3", "2/3", 0.2624], ["Mg", "1c", "2/3", "1/3", 0.6403], ["Bi", "1a", 0, 0, 0.412], ["Sb", "1b", "1/3", "2/3", 0.8627]], "relaxed_in": "r²SCAN+rVV10", "starting_structure": "a calculated one from the Materials Project", "slab": {"atoms": 30, "thickness_A": 21.9, "surface_cell": {"a": 4.6, "b": 7.97, "gamma": 90.0}}}, "values": {"mean_surface_energy_J_per_m2": 0.49, "ionisation_energy_eV": [3.72, 3.75], "electron_affinity_eV": [3.29, 3.33], "ionisation_energy_hse06_eV": [3.77, 3.8], "electron_affinity_hse06_eV": [3.34, 3.38], "mean_tensile_surface_stress_averaged_over_directions_N_per_m": -1.0, "outer_atoms_move_out_from_slab_middle_A": [{"Mg": -0.92}, {"Mg": -1.07}]}, "ground_state": {"method": "r²SCAN+rVV10", "program": "dft", "energy_above_hull_meV_per_atom": 6, "magnetic_order": "none"}, "notes_on_the_results": {"notes": ["Relaxing moves Mg atoms by up to 1.1 Å, so the values are of a face that has rearranged, and may no longer end as it was cut.", "The values leave out spin–orbit coupling, which takes the crystal's gap from 0.43 to 0.09 eV, and can move both band edges. If it inverts the bands, the real face may have states that cross the gap."]}, "run_times": {"this_property": ["The learned potential PET-OMat, first guess at the structure, which DFT may not use (5 atoms): 16 s on 4 vCPUs (Intel Xeon).", "The learned potential PET-OMat, screening and relaxations of candidate slabs, 3 runs (at most 128 atoms): from 83 s (1 face) to 4.0 min (12 faces) on 16 vCPUs (AMD EPYC), summing to 6.7 min.", "r²SCAN+rVV10 single point, 10 runs: from 14 s (30 atoms, 28 k-points, cell with vacuum) to 2.2 min (30 atoms, 84 k-points, cell with vacuum) on 16 vCPUs, summing to 8.5 min.", "r²SCAN+rVV10 single point, 9 runs: from 10 s (5 atoms, 280 k-points) to 2.2 min (5 atoms, 1,596 k-points) on 4 vCPUs, summing to 6.2 min.", "r²SCAN+rVV10 relaxation in a fixed cell, 2 runs (20 atoms, 15 k-points, cell with vacuum): 42 s (6 steps) and 2.5 min (4 steps) on 4 vCPUs (Intel Xeon).", "r²SCAN+rVV10 relaxation in a fixed cell, 4 runs (15 k-points, cell with vacuum): from 17 s (30 atoms, 5 steps) to 82 s (30 atoms, 7 steps) on 16 vCPUs, summing to 3.4 min.", "r²SCAN+rVV10 single point with band energies, 3 runs (30 atoms, 28 k-points, cell with vacuum): from 24 s (bands at 22 k-points) to 1.9 min (bands at 29 k-points) on 16 vCPUs, summing to 2.9 min.", "r²SCAN+rVV10 single point with band energies, 2 runs (5 atoms, bands at 1 k-point): 9 s (144 k-points) and 9 s (196 k-points) on 4 vCPUs (Intel Xeon).", "HSE06 single point with band energies (5 atoms, 144 k-points, bands at 1 k-point): 29 s on 16 vCPUs (AMD EPYC).", "HSE06 single point, 3 runs (20 atoms, cell with vacuum): from 66 s (12 k-points) to 82 s (8 k-points) on 16 vCPUs (Intel Xeon), summing to 3.6 min.", "Together these used 7.5 vCPU-hours.", "These runs were for 3 cuts of its faces together."]}}